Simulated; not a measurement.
{"formula": "Y2ScCu4Si4", "space_group": "Immm", "property": "Bader charges", "method": {"name": "r²SCAN, with Bader's analysis of the density", "program": "our DFT code", "known_error": "In our tests on over 100 crystals, our DFT code's and VASP's mean charges of an element differed by 0.01 e in the median, and by about 0.3 e at most, in perchlorates, where our DFT code's match a calculation with all the electrons."}, "notes": ["Sites are numbered by element in the order of the structure's list, and are given only where an element's atoms differ by 0.05 e or more.", "A Bader charge is not an oxidation state: in a salt it's usually smaller, and in an alloy it also counts how the atoms share the space.", "Our own script averages the atoms' charges, and gives any maximum of the density on a bond between two like atoms of a non-metal or metalloid to those atoms.", "Electrons between the atoms, as in an electride, count as an atom's unless the density has a maximum there."], "values": {"mean_charges_e": {"Y": 1.65, "Sc": 1.57, "Cu": -0.35, "Si": -0.87}, "charges_of_unlike_sites_e": {"Si1": -1.09, "Si2": -0.65}, "mean_basin_volumes_Å3": {"Y": 14.2, "Sc": 11.8, "Cu": 14.2, "Si": 20.2}}, "structure": {"cell": {"a": 4.107, "b": 6.403, "c": 13.527}, "sites": [["Y", "4i", 0, 0, 0.37], ["Sc", "2b", 0, 0.5, 0.5], ["Cu", "8l", 0, 0.1903, 0.1686], ["Si", "4g", 0, 0.3084, 0], ["Si", "4j", 0.5, 0, 0.2128]], "relaxed_in": "r²SCAN", "starting_structure": "a calculated one from the Open Quantum Materials Database"}, "ground_state": {"method": "r²SCAN", "program": "our DFT code", "energy_above_hull_meV_per_atom": 34, "magnetic_order": "none"}, "run_times": {"this_property": ["Our DFT code, r²SCAN single point with Bader charges (11 atoms, 480 k-points): 37 s on 4 vCPUs (AMD EPYC)."]}}